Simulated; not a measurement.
{"material": "amorphous Ge₂₃Sb₂₃Te₅₄", "nominal_atomic_percent": {"Ge": 23.0, "Sb": 23.0, "Te": 54.0}, "how_its_cells_were_made": "A learned potential (a NEP) cooled 6 melts of about 100 atoms (starting temperature 1200 K) at 0.7 to 6.3 K/ps, under 0.3 GPa, and another, PET-MAD, annealed them. VASP, in r²SCAN+rVV10 without spin, then relaxed each glass's atoms and volume at 0 K. The melts were cooled under a load, which was chosen to bring six trial glasses near their measured densities. So fast a quench leaves more disorder than a real glass has, and the composition may really crystallise or unmix.", "cell": "Number 1 of 6. One cell's values scatter about the glass's.", "atoms_in_the_cell": {"Ge": 22, "Sb": 22, "Te": 52}, "structure": {"method": "A learned potential's quench, last relaxed in r²SCAN+rVV10 by our DFT code.", "cubic_cell_side_angstrom": 14.621, "positions_angstrom": {"Ge": [[3.55, 8.23, 5.52], [13.39, 4.62, 7.26], [12.85, 6.22, 13.44], [9.7, 12.01, 6.21], [11.47, 0.08, 14.2], [4.15, 7.15, 12.6], [9.03, 3.21, 2.57], [1.03, 14.52, 2.08], [12.54, 1.18, 5.15], [13.39, 13.17, 13.55], [1.23, 1.24, 14.32], [8.84, 5.84, 13.11], [11.51, 0.69, 7.38], [4.43, 2.94, 1.78], [5.5, 2.75, 12.7], [11.22, 12.64, 9.99], [13.4, 8.09, 6.84], [4.06, 2.38, 9.12], [13.46, 3.6, 1.27], [6.16, 10.78, 12.4], [2.63, 1.1, 5.63], [13.57, 1.16, 10.58]], "Sb": [[9.27, 3.99, 6.45], [0.92, 6.43, 1.18], [0.07, 4.78, 3.41], [2.39, 10.37, 11.95], [5.6, 6.91, 1.9], [7.47, 5.17, 9.4], [1.66, 6.86, 9.25], [6.02, 0.25, 2.72], [4.76, 13.09, 8.75], [7.57, 12.44, 3.02], [9.79, 14.24, 2.7], [0.89, 11.31, 9.62], [13.2, 9.54, 3.44], [3.06, 11.87, 4.5], [7.73, 12.4, 0.11], [8.81, 9.47, 9.15], [10.29, 7.32, 2.0], [10.54, 9.5, 13.03], [1.95, 10.42, 0.58], [7.31, 1.19, 11.38], [7.81, 8.46, 5.38], [5.55, 4.82, 6.14]], "Te": [[3.02, 10.94, 7.73], [12.97, 11.22, 11.83], [1.53, 8.66, 2.92], [13.16, 1.15, 2.23], [8.55, 11.47, 11.09], [7.96, 1.38, 4.45], [14.17, 12.08, 1.23], [4.61, 9.15, 10.67], [7.18, 10.73, 7.11], [0.93, 13.67, 4.93], [11.11, 0.45, 11.57], [14.18, 8.8, 9.41], [14.18, 10.46, 5.9], [4.93, 13.79, 5.4], [11.14, 7.1, 11.5], [5.88, 9.37, 3.51], [9.02, 3.48, 11.13], [7.72, 0.62, 0.13], [0.76, 14.27, 12.16], [11.21, 10.44, 7.92], [3.96, 4.08, 11.1], [3.65, 12.41, 1.65], [0.04, 2.32, 6.42], [12.6, 6.81, 4.06], [3.87, 5.86, 4.09], [0.21, 3.58, 13.61], [12.5, 8.5, 0.35], [6.45, 1.51, 8.63], [11.36, 3.09, 8.46], [8.32, 8.3, 14.61], [3.09, 4.02, 7.34], [14.45, 4.78, 9.74], [9.99, 9.73, 3.62], [5.51, 7.35, 7.38], [1.39, 7.72, 12.39], [3.45, 5.24, 0.48], [2.12, 2.43, 3.06], [4.64, 8.94, 0.02], [11.18, 3.44, 4.4], [4.71, 13.0, 11.65], [1.17, 6.78, 6.35], [11.72, 13.17, 4.52], [8.18, 5.5, 3.85], [2.54, 0.24, 8.75], [13.35, 13.83, 8.59], [11.14, 4.53, 0.33], [9.69, 6.39, 7.91], [6.81, 4.23, 14.42], [7.23, 7.12, 11.37], [9.26, 14.08, 7.92], [3.95, 1.23, 14.3], [10.56, 12.18, 0.41]]}}, "density": {"method": "The volume that VASP's r²SCAN+rVV10 gave after the learned potential's quench.", "known_error": "It was about 4% under the measured density in 32 chalcogenide glasses and films.", "g_per_cm3": 5.8}, "thermal_conductivity": {"method": "Calculated by the harmonic theory of Allen and Feldman, in r²SCAN+rVV10 without spin, by our plane-wave PAW DFT code. That relaxed the cell's atoms again at its volume, to 0.003 eV/Å, and found its force constants by perturbation theory, at 300 eV and Γ. They were interpolated to 4×4×4 wavevectors, with the long-ranged forces of the Born charges. A mode's diffusivity sums its couplings to the others by the heat flux, and we gave that sum's delta function a Gaussian's standard deviation of 0.3 meV, which is four spacings of the lower half of the modes. The modes have Bose–Einstein statistics, and the structure is frozen at every temperature. Anharmonicity, the long free paths of sound waves, any electrons' heat and a film's interfaces are left out.", "known_error": "It usually reads low, and it failed its check on changes. For about 35 chalcogenide glasses and films at room temperature, it gave a median of about 0.75 of the measured value, and 0.6 to 1.15 for eight in ten. Most bulk selenides read about 0.7, as did Ge₂Sb₂Te₅, the best-measured film, while one laboratory's films and two Te-rich glasses mostly read high. It followed the changes among bulk Ge–Ga–Se glasses, but among like tellurides it did worse than assuming none. Other temperatures are unchecked, and many such glasses soften or crystallise below 600 K.", "cautions": ["Some of these results are doubtful; see the notes after them."], "at_300_k_w_per_m_k": 0.184, "along_x_y_and_z_at_300_k_w_per_m_k": [0.178, 0.184, 0.189], "by_temperature_w_per_m_k": {"100 K": 0.171, "150 K": 0.179, "200 K": 0.182, "250 K": 0.183, "300 K": 0.184, "400 K": 0.184, "500 K": 0.185, "600 K": 0.185}, "notes_on_the_results": {"cautions": ["In this cell, some interpolated modes away from Γ are imaginary, and are left out."]}}, "dielectric_response": {"method": "Perturbation theory in r²SCAN+rVV10 by our DFT code, on one shifted k-point, with the ions' part from the harmonic modes at Γ. One soft mode can dominate that part in a cell.", "known_error": "These weren't checked against measurements, and defect levels in a quenched cell's gap can inflate them. In 99 chalcogenide cells the electronic constant was a median 6% above that of a method in VASP, and the static one 9%. In this cell, the program warned that the k-points may be too few for this response.", "electronic_dielectric_constant": 21.9, "static_dielectric_constant": 57.5, "mean_born_charges_e": {"Ge": 2.55, "Sb": 3.23, "Te": -2.45}}, "notes_on_the_results": {"remarks": ["5 of the 6 melts showed Bragg peaks at first, and ended amorphous only when cooled again, faster."]}, "run_times": ["r²SCAN+rVV10 relaxation, perturbation theory with a field and Allen–Feldman sums in our DFT code (96 atoms): 1,203 s on 16 vCPUs (AMD EPYC)."]}